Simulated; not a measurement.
{"material": "amorphous SiO₂/largely crystalline HfO₂ with an oxide layer of 75% Dy and 25% Ba", "family": "dipole layers between amorphous silica and largely crystalline hafnia", "design": {"dopant": "Dy", "codopant": "Ba", "share": 25}, "added_cations_1e14_per_cm2": {"Ba": 1.81, "Dy": 5.44}, "method": "Learned potentials made this structure. NEP89 quenched the two films, and PET-MAD relaxed them, and then, with every mass set to 25 u, melted the middle of the stack at 5000 K, held it at 3200 K for 4.5 ps, cooled it to 1400 K in 9 ps and then to 100 K, and relaxed it. r²SCAN in our DFT code at 500 eV (PAW, Γ point, dipole correction) then relaxed it for up to 12 steps, towards 0.12 eV/Å. Atoms tagged 0 stayed where the potentials put them, and those tagged 2 moved as one body. The undoped stacks' and crystalline oxides' values were calculated beforehand in our DFT code, with the same PAW files. A threshold shift is the vacuum step of a blank, which is the same stack with a layer of HfO₂, less this stack's. The learned potential is poor for open 4f shells, so it melted Y in place of Dy, and only the DFT relaxation tells the two apart. There Dy is trivalent, with its 4f electrons held in the core, so their levels are left out of the gap.", "check_against_measurements": "This method missed its check: for six elements, differences between mean shifts were 0.32 V off, where 0.25 was allowed and predicting no change gives 0.44. That supports a large change's direction, and not its size. The other quantities are unchecked. No measured shift was compared for Ba. Measured with Dy alone, in other stacks: about −0.25 V from a 1 nm cap, of which an unknown share reached the interface (Van Elshocht et al., Journal of Vacuum Science and Technology B 27, 209, 2009).", "limits": "There is no silicon channel, gate metal or fixed charge, and the layer was put at the interface by hand. The potentials have no explicit long-range electrostatics. PET-MAD's energies favour large dipoles more than r²SCAN's do, so it probably exaggerates differences between layers. The slab's free faces can set its gap. The melt's height is fixed by an assumed volume for each oxide, which the added thickness mostly repeats.", "note": "This is one small glass. Its step scatters from glass to glass by 0.6 to 1.2 V, depending on the layer, so only the mean of many is a prediction. A state's shares are as our DFT code divides it among the atoms, and another division would give other shares.", "caution": "Some of these results are doubtful; see the notes after them.", "zero_of_the_shifts": "The blank only adds HfO₂ to HfO₂, which should shift nothing, yet its vacuum step lies 0.26 ± 0.05 V from that of the stack with no layer, for an unknown cause. So the zero of these shifts is unsure by about that much, and those from the blank were mostly more negative than the measured ones.", "threshold_shift_of_all_cells_V": {"mean": -0.667, "standard_error": 0.075, "cells": 128, "mean_from_the_stack_with_no_layer": -0.402}, "r2SCAN": {"vacuum_step_hafnia_less_silica_eV": -1.487, "slab_gap_eV": 3.797, "highest_filled_state_shares": {"Si": 0.04, "O": 0.95, "Hf": 0.0, "Dy": 0.01, "Ba": 0.0}, "lowest_empty_state_shares": {"Si": 0.0, "O": 0.39, "Hf": 0.61, "Dy": 0.0, "Ba": 0.0}, "threshold_shift_V": -0.914, "largest_force_left_eV_per_angstrom": 0.061, "dopants": {"Ba": {"effective_coordination_number": 5.82, "oxygen_bond_angstrom": 2.744, "share_of_its_oxygens_on_Si": 0.67, "share_of_its_oxygens_on_Hf": 0.5}, "Dy": {"effective_coordination_number": 5.13, "oxygen_bond_angstrom": 2.238, "share_of_its_oxygens_on_Si": 0.5, "share_of_its_oxygens_on_Hf": 0.58}}, "Si_O_Si_bridges": 40, "oxygens_on_one_Si": 16, "O_O_bonds": 0}, "structure_from_the_learned_potentials": {"cell_angstrom": [10.5, 10.5, 29.0], "elements": "Si O O O O O Si Si Si O O Si O O O O Si O Si O O Si Si O O O Si O O Si O O Si Si O Si O Si O O Si Si Si O O O O O Si O O O O O O O O O Si O O O Si O Si O Si O O O Si O Hf Hf Hf O O O O O O O O O O O O Hf Hf Hf O O Hf Hf Hf O Hf Hf O Hf Hf O O O O O Hf O O O Hf Hf O Hf O O O Hf O Hf O O O O O O O O Hf O O O O O O Hf Hf Hf O Hf O O O O Dy Dy O O Dy O O Dy Ba O Dy Dy O O O O Ba O O", "tags": "1110001011101001010110000001010001111000110010010101001010110110100101012222112221122111111211222121212111221111211122122111122222122121222111221111111111111111111", "positions_angstrom": [[0.436, 5.291, 10.038], [9.339, 5.028, 9.622], [4.231, 0.5, 9.694], [1.648, 9.165, 5.509], [3.771, 7.743, 5.131], [7.476, 1.032, 5.772], [3.684, 0.4, 11.269], [8.667, 5.42, 8.185], [9.472, 4.58, 16.779], [10.049, 10.48, 12.689], [7.549, 6.11, 13.5], [5.131, 8.196, 5.918], [4.066, 1.658, 12.172], [7.151, 5.95, 8.065], [3.136, 3.356, 7.074], [7.3, 8.233, 15.242], [9.757, 3.975, 6.163], [1.214, 3.842, 14.034], [4.71, 3.02, 7.046], [7.052, 1.259, 13.112], [1.62, 4.345, 9.253], [0.182, 9.459, 6.125], [2.316, 7.725, 5.828], [6.136, 0.165, 7.794], [9.752, 8.157, 5.788], [8.655, 4.036, 7.352], [6.038, 0.501, 6.235], [0.622, 2.31, 12.012], [9.465, 2.635, 5.358], [0.318, 3.761, 12.724], [4.958, 1.707, 6.108], [1.26, 6.576, 5.408], [10.224, 6.617, 5.973], [4.98, 8.66, 13.082], [6.406, 3.339, 11.764], [7.221, 1.939, 11.596], [0.981, 8.208, 12.224], [5.891, 5.716, 7.076], [1.317, 1.88, 8.376], [0.708, 3.971, 6.88], [5.564, 1.145, 9.067], [8.211, 4.773, 14.178], [0.189, 0.71, 8.535], [9.818, 6.382, 7.544], [9.221, 8.184, 13.588], [0.458, 9.828, 7.701], [9.933, 0.17, 5.409], [6.65, 1.192, 10.243], [9.016, 1.282, 6.126], [4.399, 9.537, 11.89], [6.062, 6.858, 5.902], [10.403, 0.303, 10.062], [9.345, 1.273, 7.746], [4.539, 5.926, 7.968], [3.573, 7.517, 9.802], [2.402, 7.455, 7.438], [0.751, 6.797, 9.783], [9.585, 5.311, 5.235], [10.182, 1.097, 11.52], [7.172, 3.642, 14.719], [4.741, 8.423, 7.489], [4.359, 7.172, 13.25], [0.099, 9.021, 13.234], [5.104, 2.772, 8.591], [7.666, 7.737, 13.762], [5.697, 9.625, 5.412], [1.774, 3.389, 7.945], [0.648, 4.873, 11.595], [5.662, 4.224, 6.477], [9.248, 3.97, 13.205], [3.788, 7.325, 8.244], [6.583, 8.466, 12.793], [4.405, 4.578, 23.429], [7.905, 9.83, 23.447], [6.154, 1.913, 22.332], [7.905, 0.798, 22.055], [5.726, 9.702, 18.964], [0.958, 2.321, 18.134], [6.156, 8.536, 23.816], [4.406, 3.325, 21.844], [7.908, 8.58, 21.862], [9.793, 4.696, 19.911], [2.818, 9.73, 19.847], [6.152, 5.725, 23.862], [6.151, 0.479, 23.868], [3.08, 4.703, 16.278], [8.185, 10.438, 19.021], [4.1, 5.916, 14.913], [4.293, 8.363, 19.713], [6.347, 6.039, 17.935], [6.16, 7.406, 20.243], [4.405, 0.797, 22.047], [2.486, 6.12, 17.65], [1.048, 8.578, 19.724], [4.404, 9.832, 23.444], [0.904, 0.799, 22.048], [0.904, 4.579, 23.434], [8.103, 3.68, 19.721], [4.407, 8.577, 21.86], [6.372, 1.086, 18.492], [7.903, 4.578, 23.432], [2.619, 7.241, 20.246], [2.654, 0.482, 23.865], [0.904, 9.218, 14.65], [8.23, 4.948, 17.819], [4.529, 2.057, 18.26], [2.656, 7.168, 22.341], [9.651, 3.286, 23.808], [9.681, 2.171, 20.148], [9.621, 3.016, 16.286], [4.358, 3.394, 19.734], [9.695, 1.13, 18.13], [9.658, 8.538, 23.818], [7.772, 8.637, 19.732], [2.707, 4.589, 19.14], [4.406, 6.874, 18.251], [7.905, 6.053, 22.049], [9.654, 1.916, 22.336], [0.503, 4.951, 17.256], [9.656, 7.169, 22.342], [2.656, 5.726, 23.862], [9.076, 5.446, 15.438], [9.334, 0.324, 16.381], [9.594, 7.868, 20.09], [2.657, 2.229, 20.233], [2.656, 3.286, 23.8], [0.9, 3.326, 21.85], [9.656, 0.481, 23.869], [2.655, 1.915, 22.33], [7.904, 3.326, 21.847], [7.927, 2.363, 18.193], [9.654, 5.726, 23.862], [0.906, 6.051, 22.048], [0.517, 10.178, 18.614], [0.905, 8.576, 21.86], [2.749, 9.502, 15.468], [0.905, 9.833, 23.443], [6.155, 7.168, 22.34], [6.153, 3.284, 23.801], [0.917, 3.576, 19.74], [6.076, 4.575, 19.328], [4.223, 4.499, 13.569], [4.406, 6.051, 22.044], [2.655, 8.538, 23.814], [5.818, 9.065, 16.546], [1.53, 3.104, 15.962], [1.158, 7.526, 18.044], [7.384, 7.754, 17.922], [5.286, 2.67, 13.553], [2.351, 0.936, 15.985], [3.665, 9.482, 17.229], [2.644, 0.751, 18.314], [9.701, 8.179, 16.428], [4.579, 9.413, 14.538], [8.083, 1.572, 15.167], [1.661, 8.602, 10.298], [6.444, 0.666, 16.47], [6.177, 2.164, 20.25], [2.842, 7.296, 15.833], [2.149, 0.059, 11.132], [4.508, 5.249, 11.139], [5.699, 6.02, 16.086], [8.799, 1.895, 11.284]]}, "structure_after_r2SCAN": {"cell_angstrom": [10.5, 10.5, 29.0], "elements": "Si O O O O O Si Si Si O O Si O O O O Si O Si O O Si Si O O O Si O O Si O O Si Si O Si O Si O O Si Si Si O O O O O Si O O O O O O O O O Si O O O Si O Si O Si O O O Si O Hf Hf Hf O O O O O O O O O O O O Hf Hf Hf O O Hf Hf Hf O Hf Hf O Hf Hf O O O O O Hf O O O Hf Hf O Hf O O O Hf O Hf O O O O O O O O Hf O O O O O O Hf Hf Hf O Hf O O O O Dy Dy O O Dy O O Dy Ba O Dy Dy O O O O Ba O O", "tags": "1110001011101001010110000001010001111000110010010101001010110110100101012222112221122111111211222121212111221111211122122111122222122121222111221111111111111111111", "positions_angstrom": [[0.453, 5.348, 9.992], [9.354, 5.045, 9.617], [4.196, 0.53, 9.644], [1.648, 9.165, 5.509], [3.771, 7.743, 5.131], [7.476, 1.032, 5.772], [3.669, 0.42, 11.222], [8.667, 5.42, 8.185], [9.54, 4.629, 16.592], [10.114, 10.549, 12.674], [7.595, 6.135, 13.309], [5.131, 8.196, 5.918], [4.11, 1.634, 12.15], [7.151, 5.95, 8.065], [3.136, 3.356, 7.074], [7.32, 8.236, 15.057], [9.757, 3.975, 6.163], [1.252, 3.897, 13.92], [4.71, 3.02, 7.046], [7.109, 1.244, 13.045], [1.633, 4.376, 9.229], [0.182, 9.459, 6.125], [2.316, 7.725, 5.828], [6.136, 0.165, 7.794], [9.752, 8.157, 5.788], [8.655, 4.036, 7.352], [6.038, 0.501, 6.235], [0.647, 2.381, 11.884], [9.465, 2.635, 5.358], [0.348, 3.814, 12.623], [4.958, 1.707, 6.108], [1.26, 6.576, 5.408], [10.224, 6.617, 5.973], [5.006, 8.643, 12.921], [6.43, 3.312, 11.71], [7.256, 1.921, 11.538], [1.033, 8.252, 12.135], [5.891, 5.716, 7.076], [1.317, 1.88, 8.376], [0.708, 3.971, 6.88], [5.558, 1.143, 9.051], [8.243, 4.814, 14.028], [0.189, 0.71, 8.535], [9.818, 6.382, 7.544], [9.244, 8.222, 13.418], [0.458, 9.828, 7.701], [9.933, 0.17, 5.409], [6.646, 1.155, 10.22], [9.016, 1.282, 6.126], [4.36, 9.511, 11.757], [6.062, 6.858, 5.902], [10.405, 0.277, 10.044], [9.345, 1.273, 7.746], [4.539, 5.926, 7.968], [3.579, 7.511, 9.798], [2.402, 7.455, 7.438], [0.75, 6.853, 9.714], [9.585, 5.311, 5.235], [10.228, 1.127, 11.468], [7.212, 3.695, 14.6], [4.741, 8.423, 7.489], [4.411, 7.147, 13.09], [0.137, 9.054, 13.14], [5.104, 2.772, 8.591], [7.692, 7.76, 13.576], [5.697, 9.625, 5.412], [1.774, 3.389, 7.945], [0.698, 4.964, 11.547], [5.662, 4.224, 6.477], [9.271, 3.98, 13.075], [3.788, 7.325, 8.244], [6.606, 8.486, 12.603], [4.451, 4.629, 23.213], [7.951, 9.881, 23.231], [6.201, 1.964, 22.116], [7.951, 0.849, 21.839], [5.788, 9.743, 18.756], [1.014, 2.352, 17.943], [6.202, 8.587, 23.6], [4.452, 3.376, 21.628], [7.955, 8.631, 21.646], [9.837, 4.722, 19.713], [2.861, 9.77, 19.664], [6.199, 5.776, 23.646], [6.198, 0.53, 23.652], [3.129, 4.725, 16.138], [8.232, 10.48, 18.829], [4.139, 5.907, 14.748], [4.343, 8.414, 19.493], [6.399, 6.07, 17.731], [6.205, 7.448, 20.037], [4.451, 0.848, 21.831], [2.546, 6.174, 17.477], [1.098, 8.619, 19.512], [4.45, 9.883, 23.228], [0.95, 0.85, 21.832], [0.951, 4.63, 23.218], [8.145, 3.715, 19.506], [4.453, 8.628, 21.645], [6.421, 1.127, 18.276], [7.949, 4.628, 23.217], [2.673, 7.276, 20.021], [2.701, 0.533, 23.649], [0.93, 9.206, 14.562], [8.288, 4.979, 17.629], [4.577, 2.103, 18.04], [2.702, 7.219, 22.125], [9.697, 3.337, 23.592], [9.724, 2.213, 19.938], [9.696, 3.072, 16.099], [4.409, 3.431, 19.519], [9.754, 1.157, 17.953], [9.704, 8.589, 23.602], [7.812, 8.678, 19.52], [2.766, 4.627, 18.962], [4.476, 6.927, 18.043], [7.952, 6.104, 21.833], [9.7, 1.967, 22.12], [0.559, 4.994, 17.099], [9.702, 7.22, 22.126], [2.703, 5.777, 23.646], [9.13, 5.504, 15.261], [9.395, 0.347, 16.213], [9.636, 7.91, 19.869], [2.708, 2.263, 20.023], [2.702, 3.337, 23.584], [0.946, 3.377, 21.634], [9.702, 0.532, 23.653], [2.701, 1.966, 22.115], [7.95, 3.377, 21.631], [7.975, 2.396, 17.972], [9.701, 5.777, 23.646], [0.952, 6.102, 21.832], [0.579, 10.226, 18.437], [0.951, 8.627, 21.644], [2.797, 9.506, 15.323], [0.951, 9.884, 23.227], [6.202, 7.219, 22.125], [6.2, 3.335, 23.585], [0.97, 3.622, 19.53], [6.117, 4.608, 19.124], [4.258, 4.458, 13.452], [4.452, 6.102, 21.828], [2.701, 8.589, 23.598], [5.864, 9.1, 16.363], [1.605, 3.123, 15.816], [1.219, 7.594, 17.825], [7.416, 7.795, 17.715], [5.34, 2.65, 13.516], [2.414, 0.956, 15.81], [3.713, 9.5, 17.073], [2.698, 0.791, 18.132], [9.713, 8.182, 16.269], [4.618, 9.397, 14.379], [8.152, 1.629, 15.033], [1.706, 8.647, 10.218], [6.487, 0.702, 16.263], [6.222, 2.195, 20.036], [2.919, 7.315, 15.668], [2.122, 0.13, 11.116], [4.485, 5.167, 11.019], [5.755, 6.004, 15.896], [8.826, 1.888, 11.203]]}, "notes_on_the_results": {"known_limit": "Where our DFT code holds a lanthanide's 4f shell in the core, it uses pslibrary's PAW files with an added f projector. That projector was set by agreement with VASP, so a repeat in VASP isn't wholly independent. "}, "run_times": ["melt and quench of 2 cells with the learned potential PET-MAD, 64 runs (163 atoms): 2,041 to 4,757 s each on 4 vCPUs (AMD EPYC, Intel Xeon).", "r²SCAN relaxation in our DFT code, 128 runs (163 atoms): 119 to 1,450 s each on 16 vCPUs (AMD EPYC, Intel Xeon).", "HSE06 single point in our DFT code, 4 runs (163 atoms): 458 to 1,595 s each on 16 vCPUs (AMD EPYC, Intel Xeon)."]}